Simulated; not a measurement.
{"formula": "AlPO4", "space_group": "Cmcm", "property": "band gap", "method": {"name": "HSE06, without phonons or spin–orbit coupling, but for the values that name the coupling", "program": "dft"}, "notes": ["Coordinates of k are in the reciprocal axes of the conventional cell.", "The remaining notes are on the crystal's structure and ground state.", "A real form can lie above another if it is made at high pressure or temperature. DFT can also misrank two forms, as r²SCAN puts rutile above anatase, and hcp Co above bcc."], "caution": "The crystal's structure or ground state is in some doubt; see the notes after the results.", "structure": {"cell": {"a": 5.109, "b": 7.568, "c": 5.994}, "sites": [["Al", "4a", 0, 0, 0], ["P", "4c", 0, 0.3472, 0.25], ["O", "8f", 0, 0.2364, 0.0414], ["O", "8g", 0.2494, 0.4688, 0.25]], "relaxed_in": "r²SCAN", "starting_structure": "a calculated one from the Materials Project"}, "values": {"band_gap_eV": 7.26, "gap_type": "indirect", "valence_top_at": "zone-boundary point k = (0, 1, 0)", "conduction_bottom_at": "Γ", "least_direct_gap_eV": 7.36, "least_direct_gap_at": "Γ", "band_gap_with_spin_orbit_eV": 7.26}, "measured": ["Measured on AlPO4 (phase not stated): optical gap 8.1 eV."], "ground_state": {"method": "r²SCAN", "program": "dft", "energy_above_hull_meV_per_atom": 55, "band_gap_eV": 6.14, "magnetic_order": "none"}, "notes_on_the_results": {"notes": ["Spin–orbit coupling doesn't change the gap in r²SCAN on this structure, and so is taken not to change HSE06's.", "The remaining notes are on the crystal's structure and ground state.", "The crystal lies 55 meV per atom above another structure of this formula, a measured one (COD 9010367) in space group P3_121."], "on_the_method": {"known_error": "In our tests on 19 crystals other than halides to which it gave over 6 eV, HSE06 missed the measured gap, mostly an edge of absorption, by 0.65 eV on average, and was usually too narrow."}}, "run_times": {"this_property": ["HSE06 single point with band energies (12 atoms, 48 k-points, bands at 3 k-points): 7 s on 16 vCPUs (Intel Xeon).", "r²SCAN+SOC single point with band energies (12 atoms, 96 k-points, with a search for the band edges over many further k-points): 6 s on 16 vCPUs (AMD EPYC).", "Together these used 3.5 vCPU-minutes.", "Of these, the runs added for a study of the band edges with spin–orbit coupling (methods run: r²SCAN+SOC) used 96 vCPU-seconds.", "A calculation may also rest on runs that weren't added for it."]}}